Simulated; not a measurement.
{"step": "cyclo[CH2CHCHCHCH2CHCHCH]* → cyclo[CH2CHCHCHCHCHCHCH]* + H*", "face": "PtSi(011)", "about": "Part of a network of reactions for the thermal atomic layer deposition of PtSi on itself. The slab was cut from the crystal at rev-vdW-DF2's lattice (a = 5.657, b = 3.626, c = 5.967 Å), and is 8.2 Å thick, with its lowest 50% of atoms held and Si outermost. In rev-vdW-DF2 it had the lowest surface energy of 37 endings of 9 low-index faces that aren't polar, each in its smallest cell, at chemical potentials midway between those of the film's equilibria with its two neighbouring solids. In rev-vdW-DF2's tests of this slab with Cl, CO and an adatom, a finer k-mesh than the energies' moved an energy of adsorption by up to 0.02 eV (1.4%), and more held layers by 0.11 eV (9.7%), where the percentages are of those energies' mean size.", "method": "Plane-wave PAW DFT in our DFT code. rev-vdW-DF2 made the structures and vibrations, from starts that learned potentials proposed, and r²SCAN+rVV10, optB88-vdW and RPBE are single points on those structures. optB88-vdW is close kin to rev-vdW-DF2, so their agreement shows little, and RPBE has no dispersion, so it binds large fragments too weakly. A star marks what is adsorbed. Each fragment is alone in its cell on a clean face, where a film that grows is crowded and rough. Energies are electronic, with no zero-point energy unless they say so. The slab is Pt48Si48, with its lowest 48 atoms held, in a cell of 1.58 nm² by 25 Å, with a dipole correction. Its k-mesh is 2×2 shifted for structures and 2×2 shifted for energies, which are extrapolated from a Gaussian smearing of 0.2 eV. Each energy had a search for lower electronic states. rev-vdW-DF2's also tested for a magnet, and the other methods have spin only where it found one. Wavenumbers are with the slab held still, so by the reduced mass the stretch of a bond to one of its atoms is too low, by up to about half where that atom is much the lighter. Reactants and products are each at their lowest found, and apart, from runs that aren't among those timed here. Atoms count as bonded within 1.22 times the sum of their covalent radii plus 0.1 Å, and hollows of different stacking aren't told apart.", "search": "The learned potential PET-MAD began 18 scans and 40 guesses with the bonds half made, and refined the lowest, which it also tried at 24 other places. Another learned potential climbed from 32 copies of the lowest tops. DFT tried 1 of the lowest paths, and a lower one may exist. Moves between sites and conformers are taken to be faster than the step. One calculator jumped between all these structures, which is the likely cause of any warning on its trajectory's energy.", "known_errors": ["Against 15 barriers of small molecules on Ru, Rh, Ir and NiAl, derived from measurements (three are those of functionals that match molecular beams, one of them RPBE), the mean absolute error was 0.41 eV (46% of the mean size) in rev-vdW-DF2, 0.50 (55%) in r²SCAN+rVV10, 0.35 (39%) in optB88-vdW and 0.16 (18%) in RPBE. On average rev-vdW-DF2 put the 7 from the gas 0.56 eV (77%) too low, the 5 splittings on the surface 0.29 eV (31%) too low and the 3 recombinations 0.28 eV (22%) too high. In rev-vdW-DF2, 29 differences between them of over 0.2 eV (0.87 on average) were 58% off, and 86% had the right sign. So rev-vdW-DF2 missed our pass mark (0.2 eV and 25%, with differences under 50% off and 85% right in sign). RPBE met it. Trends between faces are barely tested. No measured case had a halogen, a precursor or a large ligand, or was on Mo or a silicide.", "A random 162 steps were searched again on PET-MAD alone, about three times as hard and from another seed. In rev-vdW-DF2 its top was over 0.1 eV lower (about 14% of a typical barrier) in 24, and that much higher in 11. Only 10 of the lower ones were converged saddles that lead to the products, and those were at most 0.5 eV lower.", "As a test of the program alone, VASP made r²SCAN+rVV10 single points on the same structures for 1099 steps of smaller fragments without spin. Its barriers differed from our DFT code's by a mean 0.004 eV (0.6% of their mean size), and by at most 0.03."], "outcome": "The top is a saddle that was converged on DFT's forces, with a negative curvature along its mode. DFT relaxations from its two sides gave the structures before and after it. Those could stop at 0.05 eV/Å, so either may be a shelf and no true minimum.", "top_above_the_reactants_eV": {"rev-vdW-DF2": 0.84, "r²SCAN+rVV10": 0.85, "optB88-vdW": 0.85, "RPBE": 0.74, "range": "0.11 eV, 13% of their mean size (0.01 eV without RPBE)"}, "reaction_energy_eV": {"rev-vdW-DF2": 0.1, "r²SCAN+rVV10": 0.05, "optB88-vdW": 0.13, "RPBE": 0.16, "range": "0.11 eV, 100% of their mean size (0.08 eV without RPBE)", "signs": "agree"}, "rates": {"about": "By transition-state theory, at kT/h over the highest in free energy of the top and the two sides, with no tunnelling, diffusion or count of equivalent paths. Where two fragments meet, a constant is per site, and is to be multiplied by both coverages. The adsorbate's atoms vibrate harmonically on a rigid slab, with imaginary modes and those under 50 cm⁻¹ raised to that, which understates the entropy of what is loosely bound.", "°C": [200, 300, 400], "forward": {"rev-vdW-DF2_zero_point_change_to_the_top_eV": -0.17, "rev-vdW-DF2_prefactor_over_the_top_at_300_°C_per_s": "3.0e+12", "log10_rate_constant_per_s": {"rev-vdW-DF2": [5.3, 6.6, 7.5], "r²SCAN+rVV10": [5.2, 6.5, 7.4], "optB88-vdW": [5.1, 6.5, 7.4], "RPBE": [6.3, 7.4, 8.2], "range": [1.2, 0.9, 0.8], "range_without_RPBE": [0.2, 0.1, 0.1]}}, "backward": {"rev-vdW-DF2_zero_point_change_to_the_top_eV": -0.06, "rev-vdW-DF2_prefactor_over_the_top_at_300_°C_per_s": "7.8e+12", "log10_rate_constant_per_s": {"rev-vdW-DF2": [5.7, 7.0, 7.9], "r²SCAN+rVV10": [5.0, 6.4, 7.4], "optB88-vdW": [5.8, 7.1, 8.0], "RPBE": [7.3, 8.3, 9.0], "range": [2.3, 1.9, 1.6], "range_without_RPBE": [0.8, 0.7, 0.6]}}}, "in_rev-vdW-DF2": {"apart": {"cyclo[CH2CHCHCHCH2CHCHCH]*": "C to 1 Si (×2)", "cyclo[CH2CHCHCHCHCHCHCH]*": "C to 1 Si (×2); C to 1 Pt", "H*": "H to 1 Si"}, "along_the_path": {"before": {"eV_against_the_top_on_the_structures_mesh": -0.35, "parting_C5–H6_Å": 1.12, "bonded": "C to 1 Si (×2)"}, "top": {"eV_against_the_top_on_the_structures_mesh": 0.0, "parting_C5–H6_Å": 1.49, "bonded": "H to 1 Si; C to 1 Si (×2)"}, "after": {"eV_against_the_top_on_the_structures_mesh": -0.6, "parting_C5–H6_Å": 2.83, "bonded": "H to 1 Si; C to 1 Si (×2)"}}, "at_the_top": {"bonds_to_the_slab_Å": {"H6–Si(s)": [1.73], "C12–Si(s)": [1.96], "C17–Si(s)": [1.96]}, "own_bonds_Å": {"C1–C3": 1.37, "C3–C5": 1.44, "C5–C8": 1.45, "C8–C10": 1.36, "C10–C12": 1.48, "C12–C14": 1.54, "C1–C17": 1.48, "C14–C17": 1.54}, "bader_charge_e": -1.19, "bader_charges_e": {"C1": -0.05, "C3": -0.01, "C5": -0.04, "C8": -0.03, "C10": -0.03, "C12": -0.55, "C14": 0.05, "C17": -0.55}, "work_function_eV": {"clean": 5.07, "with_it": 4.42}, "largest_move_of_a_slab_atom_Å": 0.15, "wavenumbers_cm-1": "1063i 92 95 137 162 174 233 296 324 337 369 461 550 558 646 685 712 716 766 806 824 829 868 931 959 970 976 1014 1041 1076 1084 1191 1230 1238 1259 1303 1322 1347 1347 1401 1405 1433 1436 1542 1597 2883 2899 2924 2953 2989 3003 3015 3018 3035", "structure_Å": "C1 0.00 0.00 2.21; H2 0.85 0.69 2.29; C3 -1.20 0.62 2.45; H4 -1.08 1.68 2.69; C5 -2.59 0.24 2.47; H6 -3.18 1.07 1.38; H7 -3.16 0.87 3.16; C8 -3.28 -1.02 2.25; H9 -4.37 -0.87 2.35; C10 -2.96 -2.31 1.96; H11 -3.85 -2.95 1.84; C12 -1.72 -3.09 1.80; H13 -1.90 -4.07 2.29; C14 -0.37 -2.60 2.37; H15 0.32 -3.46 2.28; H16 -0.53 -2.44 3.45; C17 0.43 -1.37 1.87; H18 1.45 -1.50 2.27; Si(s) -3.90 1.74 -0.04; Si(s) -1.62 -3.66 -0.07; Si(s) 0.73 -1.23 -0.06"}}, "run_times": ["a search for a fragment's poses with the learned potential PET-MAD (114 atoms): 1,275 s on 16 vCPUs (Intel Xeon).", "a search for a step's saddles with the learned potential PET-MAD (114 atoms): 577 s on 16 vCPUs (AMD EPYC).", "rev-vdW-DF2 search for a saddle and its ends in our DFT code, with the learned potential PET-MAD choosing the steps (114 atoms): 545 s on 16 vCPUs (AMD EPYC).", "rev-vdW-DF2 relaxation of a slab in our DFT code (96 atoms): 43 s on 16 vCPUs (AMD EPYC).", "rev-vdW-DF2 single point on a slab in our DFT code, with a search for lower electronic states, 3 runs (96 to 114 atoms): 25 to 602 s each on 16 vCPUs (AMD EPYC, Intel Xeon).", "r²SCAN+rVV10 single point on a slab in our DFT code, with a search for lower electronic states, 2 runs (96 to 114 atoms): 137 to 635 s each on 16 vCPUs (AMD EPYC, Intel Xeon).", "optB88-vdW single point on a slab in our DFT code, with a search for lower electronic states, 2 runs (96 to 114 atoms): 42 to 185 s each on 16 vCPUs (AMD EPYC, Intel Xeon).", "RPBE single point on a slab in our DFT code, with a search for lower electronic states, 2 runs (96 to 114 atoms): 25 to 101 s each on 16 vCPUs (AMD EPYC, Intel Xeon).", "searches for saddles and their ends with a learned potential, and not DFT (114 atoms): 10 s on one shared H100.", "rev-vdW-DF2 force constants of an adsorbate by finite differences in our DFT code, 3 runs (114 atoms): 795 to 905 s each on 16 vCPUs (AMD EPYC, Intel Xeon)."]}